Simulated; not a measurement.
{"formula": "Ca7SnN6", "space_group": "Ibam", "property": "lattice thermal conductivity", "of": {"temperature_K": 300}, "method": {"name": "the phonons' Boltzmann equation with three-phonon, four-phonon and isotope scattering, and wave-like tunnelling between branches, on forces from r²SCAN", "program": "The DFT code, phono3py 4.13 and FourPhonon 1.3, with our own scripts for the force constants", "known_error": "In our test of r²SCAN near 300 K on 44 crystals that are bonded in three dimensions, it lay typically 13% above single crystals' measured values and 50% above polycrystals', and one in ten was off by a factor of 2."}, "notes": ["The crystal is taken as perfectly ordered, and any mixing of its elements on one kind of site, as in a solid solution, would usually lower the conductivity, and greatly if their masses differ widely.", "The conductivity is a mean over directions, for the perfect lattice as it is at 0 K, whether or not that survives to this temperature.", "The force constants were fitted to the forces in 50 randomly displaced supercells, with Born charges found by perturbation theory with r²SCAN.", "The strongest bonds set the cubic forces' share, which says little of a loosely held atom.", "The carriers' medians are weighted by the heat that each mode carries, and that of the free path needn't be the product of the other two. These medians follow whichever modes still carry the heat, so more scattering can raise them.", "Branches are counted from the lowest at each wavevector.", "The phonons' mesh has 210 wavevectors, and a listed mode's share of the heat is that of all its equivalent wavevectors together. The modes nearest Γ also stand for the longer waves that the mesh misses, so their shares, and those of the lowest frequencies, depend on the mesh.", "Tunnelling between branches is in the conductivity, and is left out of the shares of the heat and of the medians.", "An element's sites are numbered in the order in which the structure lists them.", "Wavevectors q are in the reciprocal axes of the conventional cell.", "The values leave out spin–orbit coupling.", "The remaining notes are on the crystal's structure and ground state.", "The gap in r²SCAN is typically 20 to 30% too narrow, by our tests."], "structure": {"cell": {"a": 6.338, "b": 11.767, "c": 12.668}, "sites": [["Ca", "4a", 0, 0, 0.25], ["Ca", "8j", 0.215, 0.0479, 0], ["Ca", "16k", 0.1215, 0.2773, 0.1268], ["Sn", "4b", 0.5, 0, 0.25], ["N", "8j", 0.1215, 0.848, 0], ["N", "16k", 0.2023, 0.3858, 0.3232]], "relaxed_in": "r²SCAN", "starting_structure": "a calculated one from the Materials Project"}, "values": {"conductivity_W_per_m_K": 2.8, "conductivity_by_axis_W_per_m_K": {"a": 2.9, "b": 3.2, "c": 2.4}, "isotopically_pure_conductivity_W_per_m_K": 2.9, "conductivity_in_100_nm_grains_W_per_m_K": 2.3, "conductivity_by_axis_within_one_100_nm_grain_W_per_m_K": {"a": 2.3, "b": 2.5, "c": 2.1}, "frequency_below_which_heat_is_carried_in_100_nm_grains_cm-1": {"50%": 72, "90%": 246}, "percent_of_heat_by_the_lowest_three_branches_in_100_nm_grains": 55, "lattice_thermal_diffusivity_mm2_per_s": 1.4, "isochoric_heat_capacity_MJ_per_m3_K": 2.06, "heat_carriers": {"median_free_path_nm": 19, "median_speed_km_per_s": 3.4, "median_lifetime_ps": 4.8, "percent_of_heat_capacity_that_carries_half_the_heat": 0.56}, "frequency_below_which_heat_is_carried_cm-1": {"50%": 63, "90%": 210}, "percent_of_heat_by_frequency_cm-1": {"0 to 50": 35, "50 to 100": 36, "100 to 150": 10, "150 to 200": 9, "200 to 250": 4, "250 to 300": 2, "over 300": 5}, "percent_of_heat_by_branch": {"1": 16, "2": 30, "3": 20, "4": 2, "5": 2, "6": 2, "7 to 84": 29}, "modes_that_carry_the_most_heat": [{"branch": 2, "at": "q = (1/7, 1/5, 0)", "equivalent_wavevectors": 4, "frequency_cm-1": 41, "speed_km_per_s": 4.3, "lifetime_ps": 22, "percent_of_heat": 4.9}, {"branch": 3, "at": "q = (1/7, 0, 0)", "equivalent_wavevectors": 2, "frequency_cm-1": 54, "speed_km_per_s": 6.9, "lifetime_ps": 14, "percent_of_heat": 4.8}, {"branch": 3, "at": "q = (0, 1/5, 0)", "equivalent_wavevectors": 2, "frequency_cm-1": 41, "speed_km_per_s": 7.2, "lifetime_ps": 19, "percent_of_heat": 4.8}, {"branch": 2, "at": "q = (1/7, 1/5, 1/3)", "equivalent_wavevectors": 8, "frequency_cm-1": 53, "speed_km_per_s": 3.9, "lifetime_ps": 11, "percent_of_heat": 4.0}, {"branch": 2, "at": "q = (0, 0, 1/3)", "equivalent_wavevectors": 2, "frequency_cm-1": 35, "speed_km_per_s": 3.9, "lifetime_ps": 22, "percent_of_heat": 3.0}, {"branch": 3, "at": "q = (1/7, 1/5, 0)", "equivalent_wavevectors": 4, "frequency_cm-1": 63, "speed_km_per_s": 6.4, "lifetime_ps": 6.2, "percent_of_heat": 3.0}, {"branch": 2, "at": "q = (0, 1/5, 0)", "equivalent_wavevectors": 2, "frequency_cm-1": 22, "speed_km_per_s": 3.8, "lifetime_ps": 42, "percent_of_heat": 2.9}, {"branch": 3, "at": "q = (0, 1/5, 1/3)", "equivalent_wavevectors": 4, "frequency_cm-1": 67, "speed_km_per_s": 6.4, "lifetime_ps": 3.8, "percent_of_heat": 2.1}], "heat_capacity_weighted_anharmonic_linewidth_percent_of_frequency": 3.2, "cubic_forces_at_classical_thermal_displacements_percent_of_harmonic": 17, "four_phonon_percent_of_heat_carrying_phonons_scattering": 15, "tunnelling_percent_of_conductivity": 24}, "ground_state": {"method": "r²SCAN", "program": "dft", "energy_above_hull_meV_per_atom": 32, "magnetic_order": "none"}, "notes_on_the_results": {"notes": ["The conductivity would be 17% higher without four-phonon scattering, and unchanged in the relaxation-time approximation.", "Our own correction for the longest sound waves, which phono3py's mesh samples poorly, gives 12% of the conductivity.", "The grains' walls are taken to scatter every phonon. The conductivity in grains includes 0.68 W/(m K) of tunnelling, which was calculated again with the walls' scattering added to the modes' widths. The values by axis within one grain include tunnelling.", "Tunnelling isn't calculated again for the mean values without four-phonon scattering and with one isotope of each element, but is held at 0.68 W/(m K).", "By the fitted force constants, the lowest optical mode at Γ is 70 cm⁻¹, with 89% of its kinetic energy on Ca (78% on Ca3 and 11% on Ca2); and the lowest mode of the waves that double the cell, at the zone-boundary point q = (0, 0, 1), is 43 cm⁻¹, moving the atoms mostly along a, with 62% of its kinetic energy on Ca (51% on Ca3), 21% on Sn and 17% on N (17% on N2). A mode can be low because its atoms are heavy, so these shares needn't show which atom is held most loosely.", "A separate calculation of its harmonic spectrum, by frozen waves, found no imaginary mode at its own wavevectors."]}, "run_times": {"this_property": ["Drawing of randomly displaced supercells: 2 s on 4 vCPUs (AMD EPYC).", "r²SCAN single point, 54 runs: from 11 s (84 atoms, 4 k-points) to 1.7 min (140 atoms, 9 k-points) on 16 vCPUs, summing to 33 min.", "r²SCAN DFPT permittivity and Born charges with their ground state (28 atoms, 45 k-points, further k-points of its own for the field's response): 40 s on 16 vCPUs (AMD EPYC).", "phono3py and FourPhonon, phonon Boltzmann transport with three-phonon scattering and randomly sampled four-phonon processes, after a fit of force constants to given forces (28 atoms, 210 three-phonon q-points): 4.6 min on 16 vCPUs (Intel Xeon).", "Together these used 10 vCPU-hours."]}}